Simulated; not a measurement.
{"formula": "Sc3O", "space_group": "P6_322", "property": "Raman spectrum", "method": {"name": "harmonic modes at Γ, from force constants by displacements in r²SCAN", "program": "The DFT code, with our own scripts for the modes and their symmetries", "known_error": "In our tests on 8 metals, half of 23 measured Raman lines were met within 2.1%, but three were 13 to 15% off."}, "notes": ["Only a few kinds of bond are examined in naming a mode's motion, so it may also stretch others.", "The lines' areas aren't calculated.", "The magnetic order has less symmetry than the atoms, and the modes are averaged over its domains, so any splitting that it causes is left out.", "Scattering by magnons is left out.", "The k-points can move a metal's low modes far: in our tests a denser mesh raised one by half in one metal, and made a large imaginary one real in another.", "The remaining notes are on the crystal's structure and ground state.", "r²SCAN can give a metal moments that are too large, or that the real one lacks, and can choose the wrong order."], "caution": "Some of these results are doubtful; see the notes after them.", "values": {"lines_allowed_by_symmetry": 8, "strongest_line_cm-1": null, "strongest_line_percent_of_area": null, "strongest_line_efficiency_1e-9_per_cm_per_sr": null, "total_efficiency_1e-9_per_cm_per_sr": null, "lines": [{"frequency_cm-1": 129, "symmetry": "E2", "kinetic_energy_and_motion": "Sc 86%"}, {"frequency_cm-1": 158, "symmetry": "E2", "kinetic_energy_and_motion": "Sc 98%"}, {"frequency_cm-1": 159, "symmetry": "E1", "kinetic_energy_and_motion": "Sc 96%"}, {"frequency_cm-1": 188, "symmetry": "E2", "kinetic_energy_and_motion": "Sc 98%"}, {"frequency_cm-1": 221, "symmetry": "E1", "kinetic_energy_and_motion": "Sc 100%"}, {"frequency_cm-1": 236, "symmetry": "A1", "kinetic_energy_and_motion": "Sc 100%"}, {"frequency_cm-1": 334, "symmetry": "E2", "kinetic_energy_and_motion": "O 82%, Sc 18%; stretches Sc–O"}, {"frequency_cm-1": 350, "symmetry": "E1", "kinetic_energy_and_motion": "O 85%, Sc 15%; stretches Sc–O"}], "optical_modes_by_where_symmetry_allows_them": {"Raman": "A1 + 4E2", "infrared": "2A2", "Raman and infrared": "3E1", "neither Raman nor infrared": "2B1 + 2B2"}}, "structure": {"cell": {"a": 5.584, "c": 5.264}, "sites": [["Sc", "6g", 0.3489, 0, 0], ["O", "2c", "1/3", "2/3", 0.25]], "relaxed_in": "r²SCAN", "starting_structure": "a calculated one, made by putting other elements into a structure from the Materials Project or the Crystallography Open Database and relaxing it with the learned potential PET-OMat"}, "ground_state": {"method": "r²SCAN", "program": "dft", "energy_above_hull_meV_per_atom": 33, "magnetic_order": "antiferromagnetic"}, "notes_on_the_results": {"notes": ["In r²SCAN the crystal has no gap, so any laser would be in resonance.", "The forces are far from proportional to the displacements, so these frequencies are rough.", "Its harmonic spectrum, by frozen waves, has a mode of 141i cm⁻¹ at A, so the crystal may distort at 0 K, and all of this is for the undistorted structure. r²SCAN can invent an imaginary mode in a magnetic metal: in our test it gave a stable ferromagnet (hcp Co) a large one, in two programs."]}, "run_times": {"this_property": ["r²SCAN finite-difference Γ-point phonons with their ground state (16 atoms, 405 k-points, spin-polarised): 1.7 h on 16 vCPUs (AMD EPYC)."]}}